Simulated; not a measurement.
{"formula": "C17H17N3Zn", "space_group": "C2/c", "property": "effective masses", "method": {"name": "r²SCAN+rVV10 without spin–orbit coupling or phonons, as the bare bands' conductivity masses, averaged over each edge's carriers at 300 K", "program": "The DFT code and BoltzTraP2 26.3.1"}, "notes": ["A carrier's mass is the harmonic mean over directions.", "The distance to the next band is the least at one k-point, among the states within 0.1 eV of the edge.", "A density-of-states mass gives the effective density of states at 300 K, and can lie under the conductivity mass where a band isn't parabolic.", "Values are capped at 50 mₑ. A heavier mass is only rough, and the interpolation's noise can make it far too light.", "Coordinates of k are in the reciprocal axes of the conventional cell."], "caution": "The crystal's structure or ground state is in some doubt; see the notes after the results.", "values": {"electron_mass_mₑ": 6.6, "electron_masses_by_direction_mₑ": {"at 20° from c": 3.2, "at 20° from the normal to the bc plane": 12, "along b": 19}, "electron_density_of_states_mass_mₑ": 7.3, "effective_density_of_conduction_states_at_300_K_per_cm3": 5e+20, "conduction_bottom_at": "zone-boundary point k = (1, 0, 0)", "distance_to_the_next_conduction_band_eV": 0.01, "hole_mass_mₑ": "over 50", "hole_masses_by_direction_mₑ": {"at 5° from the normal to the bc plane": 32, "at 5° from c": "over 50", "along b": "over 50"}, "hole_density_of_states_mass_mₑ": 18, "effective_density_of_valence_states_at_300_K_per_cm3": 2e+21, "valence_top_at": "Γ", "distance_to_the_next_valence_band_eV": 0.0}, "structure": {"cell": {"a": 17.254, "b": 8.924, "c": 11.658, "beta": 128.33}, "sites": [["N", "4e", 0, 0.0274, 0.25], ["N", "8f", 0.0928, 0.192, 0.1812], ["H", "4e", 0, 0.5951, 0.25], ["H", "8f", 0.0878, 0.2642, 0.6782], ["H", "8f", 0.0962, 0.3841, 0.5162], ["H", "8f", 0.1352, 0.4749, 0.4267], ["H", "8f", 0.1298, 0.4019, 0.157], ["H", "8f", 0.1514, 0.1379, 0.6123], ["H", "8f", 0.1806, 0.295, 0.4992], ["H", "8f", 0.2277, 0.3094, 0.0812], ["H", "8f", 0.2375, 0.0297, 0.0576], ["Zn", "4e", 0, 0.2741, 0.25], ["C", "4e", 0, 0.7166, 0.25], ["C", "8f", 0.0479, 0.0485, 0.7116], ["C", "8f", 0.0494, 0.2048, 0.7104], ["C", "8f", 0.0991, 0.0435, 0.1717], ["C", "8f", 0.1142, 0.3653, 0.4419], ["C", "8f", 0.1379, 0.2825, 0.1489], ["C", "8f", 0.1499, 0.0183, 0.6256], ["C", "8f", 0.1922, 0.2303, 0.1059], ["C", "8f", 0.1976, 0.0767, 0.0934]], "relaxed_in": "r²SCAN+rVV10", "starting_structure": "a measured one from the Crystallography Open Database"}, "ground_state": {"method": "r²SCAN+rVV10", "program": "dft", "energy_above_hull_meV_per_atom": 199, "magnetic_order": "none"}, "notes_on_the_results": {"notes": ["Holes, whose edge lies at Γ: 32.3 mₑ at 5° from the normal to the bc plane, 99 at 5° from c and 210 along b, with a harmonic mean of 66. Their density-of-states mass, with all bands and valleys, is 18.3 mₑ. At the edge's own wavevector, the next band lies 0.07 eV lower. Among the states within 0.1 eV of the edge, that vertical distance falls to zero.", "The remaining notes are on the crystal's structure and ground state.", "Its volume ends 5% smaller than in the measured structure from which it began. The calculation leaves out thermal and zero-point expansion.", "In our tests on crystals of molecules, so narrow a gap in r²SCAN+rVV10 was typically 25 to 40% narrower than HSE06's, which may itself be too narrow."], "on_the_method": {"known_error": "We have no test on crystals of molecules or on bands as narrow as its electrons' and holes', whose masses depend strongly on the functional, and whose real carriers often hop as small polarons."}}, "run_times": {"this_property": ["r²SCAN+rVV10 single point with band energies, 6 runs (76 atoms, 16 k-points): from 16 s (bands at 5 k-points) to 2.2 min (bands at 320 k-points) on 16 vCPUs, summing to 5.6 min.", "BoltzTraP2, band interpolation and Boltzmann transport (76 atoms, 8 bands, 442 irreducible k-points): 9 s on 4 vCPUs (Intel Xeon).", "Together these used 90 vCPU-minutes."]}}